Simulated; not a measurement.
{"material": "amorphous Si₆₂B₂₈Al₁₀ oxynitride with 62% N", "nominal_atomic_percent": {"Al": 4.2, "B": 11.76, "N": 35.97, "O": 22.04, "Si": 26.03}, "how_its_cells_were_made": "The learned potential PET-MAD-S 1.6 cooled 6 melts of about 100 atoms (starting temperature 3800 to 4300 K) at 100 to 120 K/ps, with its pressure corrected to DFT's, to 45% of their starting temperature, and then to 300 K in a few ps. VASP, in r²SCAN+rVV10 without spin, then relaxed each glass's atoms and volume at 0 K. Springs kept the hot anions from pairing. So fast a quench leaves more disorder than a real glass has, and the composition may really crystallise or unmix.", "caution": "Some of these results are doubtful; see the notes after them.", "cell": "Number 6 of 6. One cell's values scatter about the glass's.", "atoms_in_the_cell": {"Al": 4, "B": 12, "N": 36, "O": 22, "Si": 26}, "structure": {"method": "A learned potential's quench, last relaxed in r²SCAN+rVV10 by our DFT code.", "cubic_cell_side_angstrom": 10.682, "positions_angstrom": {"Al": [[6.5, 8.73, 6.83], [0.17, 9.81, 7.56], [4.06, 3.26, 7.17], [0.83, 5.74, 3.96]], "B": [[2.09, 0.07, 9.64], [9.11, 2.07, 4.02], [0.02, 8.93, 1.76], [9.19, 3.21, 1.78], [2.11, 2.0, 2.99], [9.97, 0.94, 1.23], [8.67, 8.61, 8.44], [6.11, 10.56, 4.37], [10.59, 5.78, 6.24], [6.26, 3.14, 7.34], [6.62, 9.32, 9.58], [10.19, 10.45, 3.24]], "N": [[9.93, 10.42, 1.75], [3.08, 9.64, 9.85], [2.89, 6.74, 0.49], [0.11, 6.01, 10.18], [0.09, 9.13, 3.39], [5.49, 4.38, 7.31], [7.08, 2.83, 10.21], [5.65, 9.76, 3.23], [7.73, 3.22, 7.5], [2.81, 2.62, 8.43], [2.18, 1.1, 10.67], [5.46, 1.98, 7.17], [5.75, 9.7, 8.35], [5.94, 10.12, 5.74], [4.3, 3.1, 0.36], [3.75, 4.92, 2.73], [3.61, 7.75, 3.21], [6.31, 1.08, 1.41], [1.31, 5.92, 2.23], [3.22, 3.54, 5.5], [1.07, 1.88, 6.25], [9.99, 2.25, 0.95], [1.23, 0.22, 8.54], [9.85, 0.8, 4.15], [1.33, 9.18, 1.0], [3.41, 0.22, 6.91], [8.4, 2.66, 2.86], [4.87, 5.89, 5.05], [9.61, 4.51, 1.24], [1.59, 3.89, 0.06], [1.11, 9.26, 6.05], [5.75, 9.4, 0.07], [7.98, 8.89, 9.67], [10.51, 6.81, 5.06], [9.2, 2.69, 5.31], [9.82, 7.84, 1.26]], "O": [[3.12, 10.12, 4.35], [6.34, 7.03, 6.82], [2.51, 6.04, 4.68], [4.88, 1.02, 9.75], [8.22, 8.77, 7.22], [1.56, 0.84, 2.56], [9.43, 5.15, 6.69], [3.41, 2.26, 2.72], [7.6, 9.13, 1.71], [0.65, 4.57, 5.33], [9.73, 3.44, 9.29], [10.1, 8.32, 8.5], [8.0, 6.59, 0.33], [1.74, 7.75, 9.09], [9.68, 0.28, 6.95], [0.69, 6.2, 7.36], [5.78, 3.31, 2.69], [3.62, 8.23, 6.0], [7.27, 4.8, 5.4], [1.32, 2.87, 3.7], [6.66, 1.13, 4.11], [3.65, 10.17, 1.78]], "Si": [[4.66, 10.11, 9.68], [8.46, 3.99, 6.15], [2.11, 1.31, 7.56], [5.72, 2.05, 0.04], [10.56, 3.6, 0.02], [4.29, 3.46, 2.03], [3.72, 4.78, 4.48], [6.79, 2.04, 2.75], [2.18, 0.0, 1.31], [1.57, 3.19, 5.29], [6.05, 5.57, 6.24], [2.79, 2.69, 10.18], [2.78, 9.67, 5.88], [1.52, 5.59, 0.52], [0.29, 8.38, 4.86], [6.26, 10.05, 1.61], [10.14, 1.31, 5.82], [3.77, 7.15, 4.84], [8.15, 3.13, 9.08], [2.3, 8.27, 10.53], [0.42, 6.93, 8.75], [3.01, 6.45, 2.22], [9.55, 6.19, 0.76], [4.0, 9.43, 3.17], [5.19, 0.36, 6.97], [8.3, 8.22, 0.6]]}}, "density": {"method": "The volume that VASP's r²SCAN+rVV10 gave after the learned potential's quench.", "known_error": "It was 4% from the measured density (root mean square) in 45 oxide glasses and dense films.", "g_per_cm3": 2.49}, "thermal_conductivity": {"method": "Calculated by the harmonic theory of Allen and Feldman, in r²SCAN+rVV10 without spin, by our plane-wave PAW DFT code. That relaxed the cell's atoms again at its volume, to 0.003 eV/Å, and found its force constants by perturbation theory, at 500 eV and Γ. They were interpolated to 4×4×4 wavevectors, with the long-ranged forces of the Born charges. A mode's diffusivity sums its couplings to the others by the heat flux, and we gave that sum's delta function a Gaussian's standard deviation of 1.9 meV, which is four spacings of the lower half of the modes. The modes have Bose–Einstein statistics, and the structure is frozen at every temperature. Anharmonicity, the long free paths of sound waves, any electrons' heat and a film's interfaces are left out.", "known_error": "It usually reads low, and it failed its check on films. For about 55 bulk oxide glasses at room temperature, it gave a median 0.8 of the measured value, and 0.65 to 1.1 for eight in ten. About a quarter of those were measured as diffusivities, which we multiplied by our own heat capacities. For 19 oxide and nitride films the median was 0.8 too, but that range was 0.5 to 1.6, and it predicted the changes between one laboratory's films no better than assuming none. In–Zn and In–Ga–Zn oxides read 0.45 to 0.75, and no oxide of Hf or Zr could be checked. Other temperatures are nearly unchecked, and the cold values can be much lower still, as Si₃N₄'s was at 100 K.", "cautions": ["Some of these results are doubtful; see the notes after them."], "at_300_k_w_per_m_k": 1.06, "along_x_y_and_z_at_300_k_w_per_m_k": [1.01, 1.15, 1.03], "by_temperature_w_per_m_k": {"100 K": 0.412, "150 K": 0.642, "200 K": 0.82, "250 K": 0.955, "300 K": 1.06, "400 K": 1.2, "500 K": 1.3, "600 K": 1.35}, "notes_on_the_results": {"cautions": ["In this cell, halving or doubling the Gaussian changes the value at 100 K by 12%."]}}, "dielectric_response": {"method": "Perturbation theory in r²SCAN+rVV10 by our DFT code, on a shifted 2×2×2 mesh, with the ions' part from the harmonic modes at Γ. One soft mode can dominate that part in a cell.", "known_error": "These weren't themselves checked against measurements. In 356 oxide cells both constants were a median 2% above those of a method in VASP, whose static constant erred by about 25% against measured oxides. That one was 1.6 to 1.8 times too high for five of nine films with much La or Zr, and only 0.4 to 0.6 of the four highest measured constants, those of Nb₂O₅, SrTa₂O₆, LaLuO₃ and a bismuth borate.", "electronic_dielectric_constant": 3.14, "static_dielectric_constant": 6.0, "mean_born_charges_e": {"Al": 2.68, "B": 2.19, "N": -2.19, "O": -1.83, "Si": 3.15}}, "notes_on_the_results": {"caution": ["In this cell, as last relaxed in r²SCAN+rVV10 by our DFT code, boron has only two neighbours within 2 Å at 1 of 12 sites. The learned potential's fast quench often leaves such atoms, which a real glass needn't have. In r²SCAN+rVV10, cells with them typically have a harmonic mode at 1,800 to 2,100 cm⁻¹, which cells without them lack."]}, "run_times": ["r²SCAN+rVV10 relaxation, perturbation theory with a field and Allen–Feldman sums in our DFT code (100 atoms): 644 s on 16 vCPUs (AMD EPYC)."]}